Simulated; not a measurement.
{"material": "amorphous SiO₂/largely crystalline HfO₂ with an oxide layer of 75% Ta and 25% Nb", "family": "dipole layers between amorphous silica and largely crystalline hafnia", "design": {"dopant": "Ta", "codopant": "Nb", "share": 25}, "added_cations_1e14_per_cm2": {"Nb": 1.81, "Ta": 5.44}, "method": "Learned potentials made this structure. NEP89 quenched the two films, and PET-MAD relaxed them, and then, with every mass set to 25 u, melted the middle of the stack at 5000 K, held it at 3200 K for 4.5 ps, cooled it to 1400 K in 9 ps and then to 100 K, and relaxed it. r²SCAN at 500 eV (PAW, Γ point, dipole correction) then relaxed it for up to 12 steps, towards 0.12 eV/Å. Atoms tagged 0 stayed where the potentials put them, and those tagged 2 moved as one body. The undoped stacks' and crystalline oxides' values were calculated beforehand in the DFT code, with the same PAW files. A threshold shift is the vacuum step of a blank, which is the same stack with a layer of HfO₂, less this stack's.", "check_against_measurements": "This method missed its check: for six elements, differences between mean shifts were 0.32 V off, where 0.25 was allowed and predicting no change gives 0.44. That supports a large change's direction, and not its size. The other quantities are unchecked. No measured shift was compared for Nb.", "limits": "There is no silicon channel, gate metal or fixed charge, and the layer was put at the interface by hand. The potentials have no explicit long-range electrostatics. PET-MAD's energies favour large dipoles more than r²SCAN's do, so it probably exaggerates differences between layers. The slab's free faces can set its gap. The melt's height is fixed by an assumed volume for each oxide, which the added thickness mostly repeats.", "note": "This is one small glass. Its step scatters from glass to glass by 0.6 to 1.2 V, depending on the layer, so only the mean of many is a prediction. A state's shares are as the DFT code divides it among the atoms, and another division would give other shares.", "zero_of_the_shifts": "The blank only adds HfO₂ to HfO₂, which should shift nothing, yet its vacuum step lies 0.26 ± 0.05 V from that of the stack with no layer, for an unknown cause. So the zero of these shifts is unsure by about that much, and those from the blank were mostly more negative than the measured ones. This layer's mean shift is negative from the blank and positive from the stack with no layer, so the calculation doesn't show which way it moves a threshold.", "threshold_shift_of_all_cells_V": {"mean": -0.196, "standard_error": 0.076, "cells": 127, "mean_from_the_stack_with_no_layer": 0.067}, "r2SCAN": {"vacuum_step_hafnia_less_silica_eV": -1.581, "slab_gap_eV": 3.503, "highest_filled_state_shares": {"O": 0.94, "Si": 0.0, "Hf": 0.05, "Ta": 0.01, "Nb": 0.0}, "lowest_empty_state_shares": {"O": 0.33, "Si": 0.01, "Hf": 0.02, "Ta": 0.21, "Nb": 0.43}, "threshold_shift_V": 0.605, "largest_force_left_eV_per_angstrom": 0.578, "dopants": {"Nb": {"effective_coordination_number": 4.16, "oxygen_bond_angstrom": 1.885, "share_of_its_oxygens_on_Si": 0.33, "share_of_its_oxygens_on_Hf": 0.22}, "Ta": {"effective_coordination_number": 4.75, "oxygen_bond_angstrom": 1.921, "share_of_its_oxygens_on_Si": 0.18, "share_of_its_oxygens_on_Hf": 0.71}}, "Si_O_Si_bridges": 42, "oxygens_on_one_Si": 12, "O_O_bonds": 0}, "structure_from_the_learned_potentials": {"cell_angstrom": [10.5, 10.5, 30.0], "elements": "O O O O O O Si O Si Si Si O O O O O Si Si Si O O O O O O Si Si Si O O O Si O O O O Si O O O O Si O O O O Si Si O O Si Si O O Si O O O O O Si Si Si Si O O O Si O O O Si O O Hf O O Hf O Hf O O O Hf O Hf O O O O Hf O Hf Hf Hf Hf O O O O O O Hf O O O Hf O Hf O O O O Hf O O Hf Hf O O O Hf O O Hf O Hf O O O Hf Hf O O O Hf Hf O O O O Hf O O O Ta Ta O O O Ta O O O O O O Ta Ta Nb O O Nb Ta O O O O O O O O", "tags": "1011100110110100010100100110001000010111100100001000111100111110010101012111221222212211122121112112112221111211222212122112211221112212211122211111111111111111111111111111", "positions_angstrom": [[7.868, 2.578, 9.927], [5.072, 6.774, 6.551], [5.158, 6.688, 10.149], [7.832, 4.449, 11.661], [1.093, 8.192, 12.031], [7.881, 7.636, 6.214], [1.552, 8.604, 6.556], [9.692, 1.389, 16.333], [4.557, 5.245, 9.722], [4.148, 9.952, 6.389], [7.776, 9.779, 11.352], [7.405, 3.206, 16.976], [2.979, 3.093, 6.458], [1.956, 2.842, 11.502], [3.766, 5.393, 8.281], [9.77, 1.144, 8.645], [4.413, 2.364, 6.69], [9.23, 6.585, 15.618], [8.202, 1.289, 9.049], [3.519, 4.765, 10.827], [1.189, 4.68, 8.04], [5.832, 3.13, 6.382], [1.178, 0.367, 12.007], [2.469, 7.542, 7.421], [9.342, 5.638, 5.492], [0.783, 6.662, 11.582], [2.47, 1.3, 11.678], [9.357, 4.074, 5.939], [6.7, 7.83, 8.405], [0.802, 9.751, 7.42], [1.082, 6.591, 9.975], [0.252, 5.694, 8.901], [4.373, 0.968, 5.841], [9.897, 6.681, 7.9], [2.63, 5.498, 5.958], [7.844, 6.422, 10.06], [3.447, 0.871, 8.843], [6.237, 2.528, 12.011], [0.611, 9.685, 9.86], [5.794, 4.171, 9.834], [9.716, 6.368, 11.911], [7.42, 2.819, 6.661], [1.883, 1.278, 8.659], [5.199, 6.46, 18.992], [0.444, 3.66, 5.851], [4.423, 2.023, 8.278], [1.805, 4.212, 6.583], [0.62, 0.262, 8.659], [6.803, 8.514, 11.097], [3.784, 10.035, 7.981], [9.432, 7.019, 6.36], [6.34, 7.835, 6.828], [5.888, 6.214, 13.723], [9.79, 4.78, 9.838], [6.594, 7.396, 9.946], [1.594, 5.495, 12.347], [8.34, 2.939, 5.253], [7.462, 1.465, 7.595], [5.513, 2.51, 14.592], [3.476, 0.768, 10.485], [2.594, 4.265, 12.028], [8.801, 5.486, 10.919], [5.93, 2.902, 17.539], [3.541, 6.37, 7.006], [8.438, 3.956, 7.337], [7.714, 0.022, 9.906], [2.795, 9.296, 5.683], [6.858, 3.444, 10.832], [5.598, 9.187, 6.263], [9.325, 9.506, 11.75], [0.24, 7.899, 5.817], [0.415, 9.553, 11.448], [7.735, 3.133, 22.728], [9.259, 1.02, 21.124], [9.752, 6.768, 20.483], [3.524, 4.654, 21.149], [7.734, 10.134, 22.729], [3.896, 1.379, 23.226], [9.533, 9.163, 16.395], [1.231, 6.628, 24.321], [7.778, 1.381, 24.686], [10.263, 6.63, 22.927], [10.262, 3.13, 22.929], [4.332, 0.79, 19.25], [2.526, 4.879, 24.697], [1.231, 3.128, 24.321], [9.061, 8.625, 21.12], [2.61, 10.134, 19.84], [7.006, 0.525, 15.426], [7.778, 4.88, 24.684], [6.486, 3.128, 24.316], [1.116, 8.145, 20.862], [9.148, 4.879, 23.213], [9.965, 2.909, 20.396], [1.212, 5.285, 17.738], [7.68, 10.148, 20.483], [0.085, 1.379, 24.742], [9.564, 4.884, 21.165], [4.41, 9.628, 17.929], [5.339, 1.378, 24.747], [8.123, 6.536, 16.833], [4.321, 8.046, 21.107], [1.232, 10.128, 24.322], [0.084, 4.88, 24.743], [2.485, 6.632, 22.74], [1.234, 1.82, 21.109], [6.465, 3.046, 20.808], [6.164, 4.905, 21.273], [1.18, 1.666, 17.328], [10.261, 10.128, 22.93], [3.326, 3.906, 13.428], [1.507, 10.214, 16.814], [5.009, 10.128, 22.934], [6.485, 6.627, 24.315], [2.526, 1.382, 24.698], [5.338, 8.377, 24.747], [2.783, 8.167, 19.893], [9.148, 1.379, 23.214], [0.202, 3.664, 17.08], [2.483, 3.133, 22.738], [7.736, 6.632, 22.728], [6.021, 6.775, 20.913], [2.249, 7.599, 18.016], [2.526, 8.381, 24.695], [3.898, 8.378, 23.224], [6.924, 9.06, 16.983], [6.861, 7.383, 18.141], [5.338, 4.878, 24.746], [7.778, 8.38, 24.683], [7.854, 6.554, 19.734], [0.63, 10.401, 20.609], [9.035, 3.338, 15.895], [0.084, 8.377, 24.743], [5.009, 3.128, 22.934], [9.34, 5.075, 15.061], [6.485, 10.127, 24.316], [9.149, 8.378, 23.213], [0.997, 3.977, 19.606], [8.098, 3.051, 19.809], [6.58, 8.644, 19.83], [5.01, 6.628, 22.932], [3.896, 4.878, 23.225], [2.483, 10.135, 22.739], [3.902, 1.801, 21.017], [5.565, 1.308, 17.525], [6.891, 1.694, 13.614], [5.236, 10.118, 16.291], [3.949, 0.607, 15.477], [5.336, 8.833, 14.849], [6.133, 0.925, 20.427], [2.608, 3.198, 20.49], [5.538, 6.692, 16.558], [10.499, 6.48, 18.728], [8.191, 0.206, 18.594], [2.859, 2.093, 18.659], [2.994, 4.909, 18.704], [2.742, 5.642, 16.312], [8.373, 0.018, 16.78], [4.204, 5.46, 17.368], [3.593, 2.366, 14.543], [4.859, 3.827, 16.689], [3.322, 1.254, 13.055], [6.473, 7.3, 14.898], [0.708, 8.617, 17.34], [7.182, 0.089, 12.621], [2.205, 2.547, 15.741], [8.379, 7.492, 14.539], [5.492, 3.263, 19.052], [0.147, 1.394, 18.994], [0.056, 9.277, 18.91], [0.235, 6.951, 16.192], [8.423, 2.548, 14.095]]}, "structure_after_r2SCAN": {"cell_angstrom": [10.5, 10.5, 30.0], "elements": "O O O O O O Si O Si Si Si O O O O O Si Si Si O O O O O O Si Si Si O O O Si O O O O Si O O O O Si O O O O Si Si O O Si Si O O Si O O O O O Si Si Si Si O O O Si O O O Si O O Hf O O Hf O Hf O O O Hf O Hf O O O O Hf O Hf Hf Hf Hf O O O O O O Hf O O O Hf O Hf O O O O Hf O O Hf Hf O O O Hf O O Hf O Hf O O O Hf Hf O O O Hf Hf O O O O Hf O O O Ta Ta O O O Ta O O O O O O Ta Ta Nb O O Nb Ta O O O O O O O O", "tags": "1011100110110100010100100110001000010111100100001000111100111110010101012111221222212211122121112112112221111211222212122112211221112212211122211111111111111111111111111111", "positions_angstrom": [[7.872, 2.594, 9.901], [5.072, 6.774, 6.551], [5.155, 6.692, 10.148], [7.83, 4.427, 11.654], [1.086, 8.195, 12.032], [7.881, 7.636, 6.214], [1.552, 8.604, 6.556], [9.492, 1.409, 16.403], [4.541, 5.249, 9.734], [4.148, 9.952, 6.389], [7.792, 9.762, 11.349], [7.153, 3.117, 16.818], [2.979, 3.093, 6.458], [1.982, 2.841, 11.48], [3.766, 5.393, 8.281], [9.77, 1.144, 8.645], [4.413, 2.364, 6.69], [9.084, 6.542, 15.412], [8.202, 1.289, 9.049], [3.526, 4.799, 10.875], [1.189, 4.68, 8.04], [5.832, 3.13, 6.382], [1.222, 0.368, 12.02], [2.469, 7.542, 7.421], [9.342, 5.638, 5.492], [0.757, 6.676, 11.56], [2.513, 1.309, 11.694], [9.357, 4.074, 5.939], [6.7, 7.83, 8.405], [0.802, 9.751, 7.42], [1.076, 6.61, 9.958], [0.252, 5.694, 8.901], [4.373, 0.968, 5.841], [9.897, 6.681, 7.9], [2.63, 5.498, 5.958], [7.813, 6.335, 9.994], [3.447, 0.871, 8.843], [6.212, 2.492, 11.945], [0.62, 9.694, 9.867], [5.773, 4.167, 9.823], [9.681, 6.397, 11.867], [7.42, 2.819, 6.661], [1.883, 1.278, 8.659], [5.07, 6.264, 18.932], [0.444, 3.66, 5.851], [4.423, 2.023, 8.278], [1.805, 4.212, 6.583], [0.62, 0.262, 8.659], [6.88, 8.459, 11.081], [3.784, 10.035, 7.981], [9.432, 7.019, 6.36], [6.34, 7.835, 6.828], [5.844, 5.951, 13.735], [9.81, 4.767, 9.844], [6.604, 7.362, 9.93], [1.538, 5.488, 12.318], [8.34, 2.939, 5.253], [7.462, 1.465, 7.595], [5.502, 2.542, 14.538], [3.492, 0.762, 10.481], [2.57, 4.267, 12.044], [8.79, 5.464, 10.898], [5.72, 2.695, 17.445], [3.541, 6.37, 7.006], [8.438, 3.956, 7.337], [7.721, 0.025, 9.913], [2.795, 9.296, 5.683], [6.847, 3.441, 10.807], [5.598, 9.187, 6.263], [9.345, 9.544, 11.762], [0.24, 7.899, 5.817], [0.436, 9.573, 11.456], [7.559, 2.778, 22.627], [9.067, 0.699, 21.044], [9.594, 6.427, 20.349], [3.436, 4.184, 21.001], [7.558, 9.779, 22.628], [3.72, 1.025, 23.125], [9.402, 9.222, 16.106], [1.055, 6.274, 24.22], [7.602, 1.027, 24.585], [10.087, 6.276, 22.826], [10.086, 2.775, 22.828], [4.142, 0.304, 19.216], [2.35, 4.524, 24.596], [1.055, 2.774, 24.22], [8.929, 8.322, 20.998], [2.452, 9.59, 19.695], [6.836, 0.425, 15.356], [7.602, 4.526, 24.583], [6.309, 2.773, 24.214], [0.916, 7.685, 20.652], [8.972, 4.525, 23.112], [9.856, 2.548, 20.346], [1.058, 5.504, 17.238], [7.526, 9.901, 20.408], [-0.091, 1.024, 24.64], [9.426, 4.548, 21.057], [4.311, 9.326, 17.753], [5.163, 1.023, 24.646], [7.93, 6.482, 16.588], [4.077, 7.663, 20.985], [1.055, 9.773, 24.22], [-0.092, 4.525, 24.642], [2.309, 6.278, 22.639], [1.038, 1.321, 21.165], [6.378, 2.818, 20.621], [6.053, 4.637, 21.202], [1.047, 1.796, 17.397], [10.085, 9.774, 22.829], [3.199, 3.925, 13.501], [1.386, 10.417, 16.741], [4.833, 9.774, 22.833], [6.309, 6.273, 24.214], [2.35, 1.027, 24.597], [5.162, 8.023, 24.645], [2.574, 7.513, 19.684], [8.972, 1.024, 23.113], [0.097, 3.682, 17.008], [2.307, 2.779, 22.637], [7.56, 6.278, 22.627], [5.865, 6.5, 20.841], [1.968, 7.642, 17.635], [2.35, 8.026, 24.594], [3.722, 8.024, 23.123], [6.818, 8.911, 16.877], [6.69, 7.235, 18.061], [5.162, 4.524, 24.645], [7.601, 8.025, 24.582], [7.689, 6.322, 19.574], [0.527, 9.96, 20.501], [8.867, 3.294, 15.867], [-0.092, 8.023, 24.642], [4.833, 2.774, 22.833], [9.306, 5.008, 14.983], [6.309, 9.773, 24.215], [8.973, 8.024, 23.112], [1.002, 3.479, 19.619], [8.013, 2.758, 19.655], [6.373, 8.418, 19.766], [4.834, 6.273, 22.831], [3.72, 4.524, 23.124], [2.307, 9.78, 22.638], [3.698, 1.228, 21.004], [5.469, 1.088, 17.584], [6.81, 1.66, 13.562], [5.122, 9.939, 16.16], [3.926, 0.582, 15.42], [5.158, 8.594, 14.793], [5.994, 0.718, 20.299], [2.445, 2.69, 20.558], [5.408, 6.384, 16.534], [10.328, 6.121, 18.61], [8.054, -0.053, 18.538], [2.823, 1.78, 18.674], [2.628, 5.466, 18.652], [2.824, 5.475, 16.128], [8.202, -0.029, 16.707], [4.113, 5.214, 17.394], [3.562, 2.389, 14.602], [4.466, 3.448, 16.626], [3.376, 1.298, 13.054], [6.365, 7.099, 14.872], [0.578, 8.802, 17.081], [7.135, 0.034, 12.602], [2.098, 2.486, 15.711], [8.231, 7.396, 14.32], [5.423, 3.361, 18.895], [0.032, 1.108, 18.958], [-0.164, 9.065, 18.719], [0.073, 7.009, 15.978], [8.36, 2.468, 14.075]]}, "run_times": ["melt and quench of 2 cells with the learned potential PET-MAD, 64 runs (172 atoms): 3,466 to 6,627 s each on 4 vCPUs (AMD EPYC, Intel Xeon).", "r²SCAN relaxation, 128 runs (172 atoms): 137 to 808 s each on 16 vCPUs (AMD EPYC, Intel Xeon).", "HSE06 single point, 4 runs (172 atoms): 474 to 618 s each on 16 vCPUs (AMD EPYC)."]}